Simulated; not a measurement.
{"material": "PtTe on Ge(001)", "family": "metallic compounds on silicon and germanium", "design": {"semiconductor": "Ge", "face": "(001)", "contact": "PtTe"}, "name": "PtTe on Ge(001)", "semiconductor": "Ge", "semiconductor_face": "(001)", "contact": "PtTe", "contact_structure": "relaxed from COD 8104022", "contact_space_group": "R-3m", "spin": "none, so any magnetic order is left out", "terminating_element": null, "segregated_element": null, "method": "Periodic cells of alternating semiconductor and contact, each with two interfaces and its own orientation of the contact, which takes the strain. The learned potential PET-MAD chose each cell's endings and arrangement. Our DFT code then relaxed all but the semiconductor's middle in r²SCAN (PAW, 480 eV). A barrier joins r²SCAN's Fermi level to the bulk's HSE06 band edges through the electrostatic potential in that middle, with spin–orbit coupling in the valence edge. It and the interface energy are means of the cell's two interfaces. The interface energy is against the bulk semiconductor and the strained contact, whose strain energy is the learned potential's, at the chemical potentials given, which are in the middle of any range that is left free, and against the pure element for any added atoms. That with no reservoir has each cell at the potentials that favour it least, of those that the two crystals allow. A relaxation has settled once its forces are under 0.12 eV/Å and the next step promises under 0.03 eV, or once they are under 0.35 eV/Å and two steps have gained under 0.03 eV.", "check_against_measurements": {"summary": "This method failed its comparison with measurements on such contacts. Against published barriers of 12 compound contacts on Si and Ge, half of them sputtered nitrides and most with one reading, it was 0.30 eV off (root mean square). The difference between two contacts was 0.36 eV off, which is worse than the 0.26 eV of predicting none, and had the right sign in only 7 of 18 pairs that differ by 0.2 eV or more. Three of the nitrides, including the worst miss, had an amorphous layer at the interface, which the calculation lacks, but it fails without them too. SiGe and interface energies are unchecked. So these values are this method's, and aren't known to be a real contact's.", "properties": {}}, "known_limit": "In the comparison with measurements, six of the seven contacts on Ge whose electron barriers were calculated under 0.35 eV measure 0.49 to 0.60 eV. So a low calculated electron barrier on Ge, or a high one for holes, is probably not a real contact's.", "notes": ["with one cell, the barrier is that of the arrangement found, and another search could give a different one", "every interface is clean and at 0 K; the search lets the outer 3 to 4 Å of each crystal mix, which for a reactive metal can take up most or all of the contact, as that may be only 11 Å thick", "the search is short and can miss the lowest arrangement, and the barriers have no image lowering or band bending", "the k-mesh is shifted to leave out the zone's centre, so states at a band's very edge aren't sampled; a negative barrier means that the Fermi level lies in the band, and its size is rough", "VASP supplied the band edges' small steps from the k-mesh to the true extrema, and the spin–orbit shift"], "caution": "Some of these results are doubtful; see the notes after them.", "electron_barrier_eV": 0.7, "hole_barrier_eV": -0.05, "hse06_band_gap_eV": 0.65, "interface_energy_J_per_m2": 0.51, "interface_energy_with_no_reservoir_J_per_m2": 0.73, "values_are": "means over the cells", "cells_without_a_result": 0, "barrier_standard_error_eV": 0.14, "barrier_standard_error_is": "from the 0.14 eV by which such a contact's cells usually scatter", "chemical_potentials_against_the_elements_eV": {"Ge": 0.0, "Pt": -0.38, "Te": -0.38}, "cells": [{"contact_face": "(10-11)", "contact_strains_percent": [5.0, -3.4], "area_angstrom2": 112.7, "formula": "Ge102Pt40Te32", "electron_barrier_eV": 0.7, "hole_barrier_eV": -0.05, "interface_energy_J_per_m2": 0.51, "k_mesh": [4, 2, 1], "largest_force_eV_per_angstrom": 0.084, "relaxation_settled": true, "thickest_mixed_layer_angstrom": 1.2, "contact_atoms": 72, "contact_atoms_over_3.6_angstrom_from_the_semiconductors": 39, "structure_from_the_learned_potential": {"lattice_angstrom": [[4.013, 8.027, 0.0], [-12.04, 4.013, 0.0], [-3.994, 4.718, 35.382]], "species": ["Te", "Te", "Te", "Te", "Te", "Te", "Te", "Te", "Pt", "Pt", "Pt", "Pt", "Pt", "Pt", "Pt", "Pt", "Ge", "Ge", "Ge", "Ge", "Pt", "Ge", "Ge", "Pt", "Ge", "Ge", "Ge", "Ge", "Ge", "Ge", "Ge", "Ge", "Ge", "Ge", "Ge", "Ge", "Ge", "Ge", "Ge", "Ge", "Ge", "Ge", "Ge", "Ge", "Ge", "Ge", "Ge", "Ge", "Ge", "Ge", "Ge", "Ge", "Ge", "Ge", "Ge", "Ge", "Ge", "Ge", "Ge", "Ge", "Ge", "Ge", "Ge", "Ge", "Ge", "Ge", "Ge", "Ge", "Ge", "Ge", "Ge", "Ge", "Ge", "Ge", "Ge", "Ge", "Ge", "Ge", "Ge", "Ge", "Ge", "Ge", "Ge", "Ge", "Ge", "Ge", "Ge", "Ge", "Ge", "Ge", "Ge", "Ge", "Ge", "Ge", "Ge", "Ge", "Ge", "Ge", "Ge", "Ge", "Ge", "Ge", "Ge", "Ge", "Ge", "Ge", "Ge", "Ge", "Ge", "Ge", "Ge", "Ge", "Ge", "Ge", "Ge", "Ge", "Ge", "Ge", "Pt", "Pt", "Ge", "Ge", "Pt", "Pt", "Pt", "Pt", "Te", "Te", "Te", "Te", "Te", "Te", "Te", "Te", "Pt", "Pt", "Pt", "Pt", "Pt", "Pt", "Pt", "Pt", "Te", "Te", "Te", "Te", "Te", "Te", "Te", "Te", "Pt", "Pt", "Pt", "Pt", "Pt", "Pt", "Pt", "Pt", "Te", "Te", "Te", "Te", "Te", "Te", "Te", "Te", "Pt", "Pt", "Pt", "Pt", "Pt", "Pt", "Pt", "Pt"], "cartesian_positions_angstrom": [[-9.405, 8.951, -13.544], [-1.388, 3.914, -13.427], [-5.453, 3.017, -13.438], [-5.524, 10.108, -13.388], [1.5, 8.732, -12.89], [-10.444, 5.908, -12.768], [-2.433, 7.746, -12.785], [-6.271, 6.56, -12.388], [-8.234, 4.92, -11.796], [-0.207, 0.122, -11.783], [-0.07, 6.914, -11.786], [-3.815, 5.822, -11.67], [-5.767, 3.931, -10.945], [-9.409, 8.392, -10.88], [-2.004, 3.76, -10.824], [-5.897, 10.868, -10.851], [2.132, 6.702, -10.602], [-7.008, 8.7, -10.511], [-3.581, 10.484, -10.364], [-3.985, 2.44, -10.307], [-10.331, 5.775, -10.055], [-1.842, 6.222, -10.092], [-0.723, 1.828, -10.024], [-0.315, 8.246, -9.399], [-2.714, 8.435, -9.143], [2.185, 8.151, -8.533], [-9.98, 7.68, -8.625], [-6.018, 4.813, -8.647], [-10.034, 3.891, -8.602], [-6.172, 7.396, -8.481], [-2.021, 4.329, -8.428], [-7.98, 4.033, -7.225], [0.062, 4.039, -7.171], [-4.149, 8.048, -7.183], [-4.095, 4.154, -7.149], [-8.094, 7.867, -7.054], [-7.934, 11.9, -7.056], [0.111, 8.141, -7.046], [0.012, 1.987, -5.723], [0.017, 6.042, -5.711], [-8.05, 5.916, -5.637], [-8.032, 9.912, -5.665], [-4.022, 2.123, -5.688], [-3.993, 6.09, -5.678], [-4.016, 10.063, -5.748], [-6.02, 10.033, -4.257], [-10.033, 6.02, -4.257], [-6.02, 2.007, -4.257], [-6.02, 6.02, -4.257], [2.007, 6.02, -4.257], [-2.007, 2.007, -4.257], [-2.007, 6.02, -4.257], [-10.033, 4.013, -2.838], [-10.033, 8.027, -2.838], [-6.02, 4.013, -2.838], [-6.02, 8.027, -2.838], [2.007, 8.027, -2.838], [-2.007, 4.013, -2.838], [-2.007, 8.027, -2.838], [-4.013, 8.027, -1.419], [-8.027, 4.013, -1.419], [0.0, 8.027, -1.419], [-4.013, 4.013, -1.419], [-8.027, 8.027, -1.419], [0.0, 0.0, -1.419], [0.0, 4.013, -1.419], [-4.013, 10.033, 0.0], [-8.027, 6.02, 0.0], [-4.013, 2.007, 0.0], [-4.013, 6.02, 0.0], [-8.027, 10.033, 0.0], [0.0, 2.007, 0.0], [0.0, 6.02, 0.0], [-2.007, 6.02, 1.419], [-6.02, 2.007, 1.419], [2.007, 6.02, 1.419], [-2.007, 2.007, 1.419], [-6.02, 6.02, 1.419], [-6.02, 10.033, 1.419], [-10.033, 6.02, 1.419], [-2.007, 8.027, 2.838], [-6.02, 4.013, 2.838], [2.007, 8.027, 2.838], [-2.007, 4.013, 2.838], [-6.02, 8.027, 2.838], [-10.033, 4.013, 2.838], [-10.033, 8.027, 2.838], [0.0, 4.013, 4.257], [0.0, 8.027, 4.257], [-8.027, 8.027, 4.257], [0.0, 0.0, 4.257], [-4.013, 4.013, 4.257], [-4.013, 8.027, 4.257], [-8.027, 4.013, 4.257], [-0.018, 6.026, 5.723], [-3.985, 1.976, 5.706], [-8.027, 9.993, 5.642], [-0.022, 2.04, 5.673], [-4.04, 6.053, 5.635], [-3.99, 10.059, 5.751], [-7.996, 5.989, 5.717], [-10.061, 5.97, 7.068], [-2.089, 6.152, 7.088], [2.037, 5.907, 7.102], [-6.069, 9.972, 7.112], [-5.962, 6.038, 7.148], [-5.946, 2.052, 7.188], [-1.989, 2.01, 7.201], [-10.697, 3.962, 8.371], [2.658, 7.91, 8.416], [-2.588, 4.182, 8.48], [-5.286, 4.062, 8.518], [-9.927, 7.909, 8.588], [-2.279, 8.128, 8.65], [-6.104, 8.032, 8.646], [-0.202, 3.463, 9.608], [-8.055, 5.421, 10.292], [-0.494, 7.3, 10.243], [-8.023, 7.838, 10.152], [-4.2, 8.314, 10.166], [-0.223, 1.059, 10.532], [-4.046, 5.966, 10.582], [1.982, 7.155, 10.71], [-10.015, 3.97, 10.746], [-1.751, 5.115, 10.845], [-5.887, 4.366, 10.878], [-7.739, 10.125, 11.603], [-7.802, 2.637, 11.6], [0.766, 4.958, 11.874], [-3.59, 3.336, 11.952], [-0.775, 8.416, 12.654], [-8.608, 6.529, 12.767], [-4.679, 7.43, 12.83], [-0.718, 1.556, 13.052], [-2.293, 6.391, 13.434], [-6.292, 5.435, 13.45], [1.615, 7.651, 13.526], [-10.318, 4.649, 13.493], [-7.977, 3.424, 14.232], [-3.92, 4.367, 14.33], [-7.984, 10.602, 14.273], [0.119, 5.513, 14.378], [-9.576, 8.795, 15.322], [-5.683, 9.728, 15.188], [-1.56, 3.719, 15.304], [-5.667, 2.608, 15.18], [1.415, 8.385, 16.021], [-10.569, 5.359, 15.984], [-2.536, 7.273, 15.902], [-6.54, 6.28, 15.924], [-4.217, 5.485, 16.805], [-0.218, 6.555, 16.887], [-8.234, 4.477, 16.744], [-8.256, 11.59, 16.829], [-5.866, 10.505, 17.684], [-5.852, 3.432, 17.647], [2.185, 5.564, 17.811], [-1.818, 4.501, 17.761], [0.52, 3.733, 18.667], [-7.519, 8.733, 18.66], [-3.522, 2.71, 18.62], [-3.536, 9.699, 18.608], [-0.423, 7.407, 19.362], [-0.466, 0.358, 19.31], [-4.482, 6.36, 19.266], [-8.514, 5.337, 19.196], [-6.186, 4.541, 20.097], [-2.135, 5.603, 20.189], [-10.162, 3.547, 20.18], [1.901, 6.615, 20.322], [-7.728, 9.544, 21.121], [-3.75, 10.536, 21.092], [0.236, 4.572, 21.116], [-3.805, 3.598, 21.071]]}, "structure_relaxed_in_r2scan": {"lattice_angstrom": [[4.013, 8.027, 0.0], [-12.04, 4.013, 0.0], [-4.028, 4.757, 35.33]], "species": ["Te", "Te", "Te", "Te", "Te", "Te", "Te", "Te", "Pt", "Pt", "Pt", "Pt", "Pt", "Pt", "Pt", "Pt", "Ge", "Ge", "Ge", "Ge", "Pt", "Ge", "Ge", "Pt", "Ge", "Ge", "Ge", "Ge", "Ge", "Ge", "Ge", "Ge", "Ge", "Ge", "Ge", "Ge", "Ge", "Ge", "Ge", "Ge", "Ge", "Ge", "Ge", "Ge", "Ge", "Ge", "Ge", "Ge", "Ge", "Ge", "Ge", "Ge", "Ge", "Ge", "Ge", "Ge", "Ge", "Ge", "Ge", "Ge", "Ge", "Ge", "Ge", "Ge", "Ge", "Ge", "Ge", "Ge", "Ge", "Ge", "Ge", "Ge", "Ge", "Ge", "Ge", "Ge", "Ge", "Ge", "Ge", "Ge", "Ge", "Ge", "Ge", "Ge", "Ge", "Ge", "Ge", "Ge", "Ge", "Ge", "Ge", "Ge", "Ge", "Ge", "Ge", "Ge", "Ge", "Ge", "Ge", "Ge", "Ge", "Ge", "Ge", "Ge", "Ge", "Ge", "Ge", "Ge", "Ge", "Ge", "Ge", "Ge", "Ge", "Ge", "Ge", "Ge", "Ge", "Ge", "Pt", "Pt", "Ge", "Ge", "Pt", "Pt", "Pt", "Pt", "Te", "Te", "Te", "Te", "Te", "Te", "Te", "Te", "Pt", "Pt", "Pt", "Pt", "Pt", "Pt", "Pt", "Pt", "Te", "Te", "Te", "Te", "Te", "Te", "Te", "Te", "Pt", "Pt", "Pt", "Pt", "Pt", "Pt", "Pt", "Pt", "Te", "Te", "Te", "Te", "Te", "Te", "Te", "Te", "Pt", "Pt", "Pt", "Pt", "Pt", "Pt", "Pt", "Pt"], "cartesian_positions_angstrom": [[-9.387, 8.897, -13.56], [-1.337, 3.886, -13.392], [-5.452, 3.016, -13.397], [-5.494, 10.078, -13.36], [1.492, 8.682, -12.878], [-10.455, 5.888, -12.783], [-2.424, 7.742, -12.745], [-6.282, 6.597, -12.373], [-8.224, 4.952, -11.8], [-0.194, 0.081, -11.802], [-0.071, 6.873, -11.771], [-3.846, 5.838, -11.615], [-5.794, 3.952, -10.916], [-9.371, 8.403, -10.882], [-2.024, 3.755, -10.827], [-5.864, 10.889, -10.842], [2.133, 6.692, -10.591], [-6.969, 8.724, -10.45], [-3.558, 10.455, -10.341], [-4.004, 2.497, -10.221], [-10.348, 5.788, -10.085], [-1.828, 6.22, -10.054], [-0.752, 1.823, -10.074], [-0.33, 8.273, -9.427], [-2.737, 8.394, -9.101], [2.188, 8.131, -8.546], [-9.98, 7.657, -8.612], [-6.014, 4.812, -8.609], [-10.023, 3.942, -8.581], [-6.16, 7.381, -8.448], [-2.026, 4.347, -8.419], [-7.97, 4.047, -7.196], [0.062, 4.024, -7.178], [-4.155, 8.041, -7.136], [-4.099, 4.143, -7.137], [-8.093, 7.882, -7.049], [-7.933, 11.921, -7.043], [0.149, 8.132, -7.06], [0.012, 1.994, -5.711], [0.006, 6.037, -5.714], [-8.05, 5.933, -5.626], [-8.033, 9.927, -5.662], [-4.022, 2.111, -5.689], [-3.997, 6.072, -5.657], [-4.02, 10.067, -5.73], [-6.02, 10.033, -4.257], [-10.033, 6.02, -4.257], [-6.02, 2.007, -4.257], [-6.02, 6.02, -4.257], [2.007, 6.02, -4.257], [-2.007, 2.007, -4.257], [-2.007, 6.02, -4.257], [-10.033, 4.013, -2.838], [-10.033, 8.027, -2.838], [-6.02, 4.013, -2.838], [-6.02, 8.027, -2.838], [2.007, 8.027, -2.838], [-2.007, 4.013, -2.838], [-2.007, 8.027, -2.838], [-4.013, 8.027, -1.419], [-8.027, 4.013, -1.419], [0.0, 8.027, -1.419], [-4.013, 4.013, -1.419], [-8.027, 8.027, -1.419], [0.0, 0.0, -1.419], [0.0, 4.013, -1.419], [-4.013, 10.033, 0.0], [-8.027, 6.02, 0.0], [-4.013, 2.007, 0.0], [-4.013, 6.02, 0.0], [-8.027, 10.033, 0.0], [0.0, 2.007, 0.0], [0.0, 6.02, 0.0], [-2.007, 6.02, 1.419], [-6.02, 2.007, 1.419], [2.007, 6.02, 1.419], [-2.007, 2.007, 1.419], [-6.02, 6.02, 1.419], [-6.02, 10.033, 1.419], [-10.033, 6.02, 1.419], [-2.007, 8.027, 2.838], [-6.02, 4.013, 2.838], [2.007, 8.027, 2.838], [-2.007, 4.013, 2.838], [-6.02, 8.027, 2.838], [-10.033, 4.013, 2.838], [-10.033, 8.027, 2.838], [0.0, 4.013, 4.257], [0.0, 8.027, 4.257], [-8.027, 8.027, 4.257], [0.0, 0.0, 4.257], [-4.013, 4.013, 4.257], [-4.013, 8.027, 4.257], [-8.027, 4.013, 4.257], [-0.014, 6.032, 5.708], [-3.994, 1.985, 5.701], [-8.024, 9.998, 5.644], [-0.03, 2.04, 5.669], [-4.032, 6.056, 5.624], [-3.996, 10.061, 5.736], [-8.009, 5.987, 5.708], [-10.071, 5.982, 7.062], [-2.076, 6.158, 7.068], [2.034, 5.911, 7.1], [-6.06, 9.968, 7.122], [-5.964, 6.033, 7.119], [-5.959, 2.062, 7.174], [-1.996, 2.002, 7.194], [-10.704, 3.979, 8.366], [2.654, 7.92, 8.42], [-2.59, 4.193, 8.451], [-5.294, 4.076, 8.498], [-9.942, 7.917, 8.574], [-2.254, 8.13, 8.632], [-6.097, 8.004, 8.625], [-0.211, 3.468, 9.56], [-8.045, 5.417, 10.276], [-0.493, 7.256, 10.234], [-8.026, 7.846, 10.089], [-4.2, 8.326, 10.119], [-0.197, 1.045, 10.496], [-4.034, 5.97, 10.564], [1.967, 7.082, 10.704], [-10.0, 3.94, 10.737], [-1.746, 5.1, 10.829], [-5.878, 4.364, 10.864], [-7.74, 10.091, 11.588], [-7.783, 2.621, 11.582], [0.762, 4.907, 11.891], [-3.603, 3.299, 11.92], [-0.748, 8.396, 12.653], [-8.589, 6.46, 12.751], [-4.677, 7.396, 12.793], [-0.71, 1.543, 13.014], [-2.282, 6.377, 13.398], [-6.283, 5.415, 13.457], [1.638, 7.629, 13.532], [-10.333, 4.62, 13.498], [-7.986, 3.399, 14.24], [-3.907, 4.326, 14.316], [-7.994, 10.572, 14.286], [0.112, 5.509, 14.377], [-9.59, 8.762, 15.339], [-5.691, 9.706, 15.188], [-1.551, 3.685, 15.292], [-5.665, 2.592, 15.165], [1.417, 8.384, 16.014], [-10.57, 5.352, 15.982], [-2.549, 7.28, 15.858], [-6.548, 6.28, 15.921], [-4.219, 5.469, 16.763], [-0.231, 6.551, 16.853], [-8.236, 4.466, 16.754], [-8.256, 11.577, 16.836], [-5.862, 10.501, 17.676], [-5.842, 3.409, 17.626], [2.179, 5.558, 17.807], [-1.824, 4.492, 17.73], [0.505, 3.728, 18.658], [-7.526, 8.745, 18.688], [-3.517, 2.687, 18.591], [-3.536, 9.688, 18.563], [-0.415, 7.388, 19.335], [-0.482, 0.371, 19.302], [-4.493, 6.381, 19.204], [-8.505, 5.343, 19.196], [-6.166, 4.542, 20.059], [-2.167, 5.598, 20.152], [-10.161, 3.56, 20.163], [1.9, 6.623, 20.303], [-7.726, 9.573, 21.144], [-3.748, 10.556, 21.034], [0.202, 4.594, 21.081], [-3.811, 3.585, 21.053]]}}], "notes_on_the_results": {"notes": ["at hole barriers under 0.02 eV the Fermi level is inside r²SCAN's own valence band, whose holes may hold the barrier up", "the search could add or remove atoms at the chemical potentials given, as if from a reservoir, and the interface energy includes what that gained; had the two crystals been their only source, with pure elements left over, the same cells would give 0.73 J/m², or less if those elements reacted in turn"]}, "run_times": ["structure search with the learned potential PET-MAD (174 atoms): 790 s on 16 vCPUs (AMD EPYC).", "r²SCAN relaxation in our DFT code (174 atoms): 213 s on 60 vCPUs (Intel Xeon).", "r²SCAN single point in our DFT code (174 atoms): 242 s on 60 vCPUs (AMD EPYC)."]}